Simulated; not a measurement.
{"formula": "KNaNp2Br8", "space_group": "P-1", "property": "refractive index and optical absorption", "method": {"name": "r²SCAN+rVV10 by independent particles, moved to HSE06's gap, without excitons, local fields, phonons or spin–orbit coupling", "program": "dft", "known_error": "We have no test on magnets, and in our tests on 54 other crystals with direct gaps over 1.2 eV, it missed the refractive index measured below the gap by 3% on average."}, "notes": ["In a magnet one shift for all transitions is crude, and those within an ion's own shell, which colour many such crystals, are missing. With Np, spin–orbit coupling could lower the edge by anything from almost nothing to about 1.2 eV, and no value from this spectrum is corrected for that. If p, d or f levels of Np form a band edge, spin–orbit coupling mixes them, which can brighten a weak or forbidden transition, though not one that parity forbids, and can shrink the spread between polarisations. r²SCAN+rVV10 misplaces the f levels of Np, so the transitions from or to them are unreliable.", "Spin–orbit coupling, which is left out, splits a partly filled f shell, and may change the gap and this spectrum markedly.", "The onsets share the error of HSE06's gap. We have no test on such magnets, and in our tests on four magnetic dioxides of actinides HSE06 missed the measured gap by 0.3 eV on average.", "The remaining notes are on the crystal's structure and ground state.", "A partly filled 5f shell has several states in r²SCAN, and a calculation can end in one that is up to 0.1 eV per atom above the lowest, with another gap and another ranking of the magnetic orders.", "The ground state's moments on neptunium are the spins alone, without the orbital moments that spin–orbit coupling brings. The real moments on neptunium, and their order, may be quite different, or they may vanish.", "r²SCAN puts the filled 5f levels of neptunium too high and the empty ones too low, so the real gap may be much wider than r²SCAN's, as it was by 1.5 to 2 eV in our tests of three dioxides.", "With spin–orbit coupling a gap in r²SCAN+rVV10 is usually too narrow, so it needn't be nearer the real one than the gap without.", "r²SCAN+rVV10 can choose the wrong magnetic order, or give one to a crystal that really has none."], "caution": "The crystal's structure or ground state is in some doubt; see the notes after the results.", "values": {"refractive_index_at_long_wavelengths": 1.78, "electronic_permittivity": 3.18, "refractive_index_at_589_nm": 1.83, "refractive_index_at_589_nm_by_polarisation": {"at 34° from a": 1.76, "at 43° from b": 1.83, "at 23° from c": 1.89}, "birefringence_at_long_wavelengths": 0.105, "birefringence_at_589_nm": 0.134, "abbe_number": 23, "onset_of_direct_absorption_at_1_per_μm_eV": 3.29, "onset_above_band_gap_eV": 0.11, "onset_of_direct_absorption_at_10_per_μm_eV": 3.67, "direct_absorption_at_589_nm_per_μm": 0, "efficiency_of_an_ideal_solar_cell_0.5_μm_thick_by_direct_absorption_percent": 2.2}, "structure": {"cell": {"a": 6.728, "b": 7.086, "c": 8.892, "alpha": 90.55, "beta": 91.23, "gamma": 92.41}, "sites": [["K", "1a", 0, 0, 0], ["Na", "1b", 0, 0, 0.5], ["Np", "2i", 0.4999, 0.5, 0.2552], ["Br", "2i", 0.2573, 0.1638, 0.2748], ["Br", "2i", 0.2622, 0.1593, 0.7363], ["Br", "2i", 0.2584, 0.6475, 0.4976], ["Br", "2i", 0.2645, 0.6315, 0.9971]], "relaxed_in": "r²SCAN+rVV10", "starting_structure": "a calculated one from the Alexandria database"}, "ground_state": {"method": "r²SCAN+rVV10", "program": "dft", "energy_above_hull_meV_per_atom": 88, "magnetic_order": "ferromagnetic", "kind_of_order_is_decided_in_this_method": false}, "notes_on_the_results": {"notes": ["Every transition is moved up by 1.48 eV, which makes the least direct gap 3.19 eV, as in HSE06. That is also its band gap.", "The transition across r²SCAN+rVV10's least direct gap, at Γ, is forbidden or nearly so: its Kane energy 2|p|²/m is under 0.01 eV. No transition at that point up to 3.0 eV higher has a mean Kane energy of 1 eV.", "Some polarisation reaches 1 per μm at 3.27 eV, and each has done so by 3.70 eV. But they don't all reach it at once until 4.48 eV.", "Up to 10 eV, the mean ε₂, smoothed by 0.1 eV, has peaks of 0.75 at 3.7 eV, 0.98 at 4.9 eV, 3.8 at 7.3 eV and 3.7 at 7.9 eV.", "Sunlight (AM1.5G) offers 1.1 mA/cm² above the band gap of 3.19 eV, of which a film 500 nm thick on a mirror, with no reflection at its front, absorbs 0.8. With only the radiative loss of a perfect absorber with that gap, a film's efficiency would be 2.2%.", "The remaining notes are on the crystal's structure and ground state.", "The magnetic order is undecided, since the lowest states are too close to rank with confidence.", "The gap depends on the order: in r²SCAN+rVV10 and on the same k-points, another state, with opposed spins and no net moment, has a gap that is 0.06 eV wider."]}, "run_times": {"this_property": ["HSE06 single point with band energies, 2 runs (12 atoms, 3×3×3 k-mesh, bands at 8 k-points, spin-polarised): 7.4 to 8.2 min each on 32 vCPUs (Intel Xeon).", "PBEsol+U single point, 2 runs (12 atoms, 8 k-points, spin-polarised): 16 s to 3.2 min each on 4 vCPUs (Intel Xeon).", "PBEsol+U search for the lowest filling of the orbitals (12 atoms, 8 k-points, spin-polarised, light settings): 4.2 min on 4 vCPUs (Intel Xeon).", "r²SCAN+rVV10 single point with independent-particle optics, with its SCF unconverged (12 atoms, 120 k-points, 97 empty bands, spin-polarised): 6.2 min on 16 vCPUs (Intel Xeon).", "r²SCAN+rVV10 single point with independent-particle optics (12 atoms, 120 k-points, 97 empty bands, k·p interpolation between the k-points, spin-polarised): 17 min on 32 vCPUs (Intel Xeon).", "r²SCAN+rVV10 single point with independent-particle optics (12 atoms, 120 k-points, 1 k-point for the optics, 49 empty bands, spin-polarised): 14 min on 16 vCPUs (Intel Xeon).", "Together these used 23 vCPU-hours."]}}